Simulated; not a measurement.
{"formula": "Y4Al4O11", "space_group": "P1", "property": "orbital make-up of the electronic states", "method": {"name": "r²SCAN, with Löwdin's projections of the states", "program": "our DFT code", "known_error": "In our tests on 61 crystals, our DFT code and VASP agreed within 0.05 eV on a centre and 1 point on a share nine times in ten, but another choice of orbitals often changes a share by 10 to 60% of itself, and typically moves a centre by 0.1 eV, or by 0.3 for an early metal's d and 0.7 for a metal's p."}, "notes": ["Our DFT code projects the states on free atoms' orbitals, made orthogonal by Löwdin's method, and our own script averages over energy, so counts and shares are approximate.", "A shell's centre is the mean energy of the middle 80% of its filled states, over all its element's atoms, and its marks are the means around their 10% and 90% points. Its count includes its share of the bonds, so a formally empty shell has one too.", "What a shell has below the lowest energy that is counted, as in the 2s bands of N, O and F, is left out, so its count can be short.", "Energies are from the valence-band top, and states are counted down to −12 eV. A shell may have gaps between its marks, so its centre is a mean and needn't be a level. Weight in a distant band can pull a mark far out, and the centre too.", "The shares of the highest filled and the lowest empty state are means over any states that are degenerate with them. Those within 0.3 eV can differ, since a flatter band nearby can outweigh that state.", "The rest of the states lies in shells that aren't named, such as most elements' outer s, or in no orbital, as between the atoms. Most metals' empty p shells aren't projected on, so their neighbours' counts and shares take in part of that weight.", "The d shell of Y is wide enough to take in part of the neighbours' states, so its weight in the filled states can be too high.", "The remaining notes are on the crystal's structure and ground state.", "The gap in r²SCAN is typically 20 to 30% too narrow, by our tests."], "structure": {"cell": {"a": 5.183, "b": 5.309, "c": 7.375, "alpha": 89.96, "beta": 89.92, "gamma": 89.84}, "sites": [["Y", "1a", 0, 0, 0], ["Y", "1a", 0.0222, 0.1017, 0.5], ["Y", "1a", 0.4956, 0.6001, 0.5039], ["Y", "1a", 0.5221, 0.4998, 0.0019], ["Al", "1a", 0.0102, 0.5513, 0.2509], ["Al", "1a", 0.0111, 0.5493, 0.7503], ["Al", "1a", 0.5112, 0.0492, 0.751], ["Al", "1a", 0.5113, 0.0505, 0.2516], ["O", "1a", 0.0941, 0.5709, 0.0002], ["O", "1a", 0.2194, 0.8424, 0.294], ["O", "1a", 0.2186, 0.8432, 0.707], ["O", "1a", 0.3032, 0.3432, 0.2966], ["O", "1a", 0.4267, 0.0738, 0], ["O", "1a", 0.5908, 0.0321, 0.5018], ["O", "1a", 0.7177, 0.7579, 0.7944], ["O", "1a", 0.7194, 0.7603, 0.2058], ["O", "1a", 0.8018, 0.2588, 0.7934], ["O", "1a", 0.8037, 0.2583, 0.2066], ["O", "1a", 0.9266, 0.531, 0.5004]], "relaxed_in": "r²SCAN", "starting_structure": "a calculated one from the Open Quantum Materials Database"}, "values": {"filled_shells": {"Y 4d": {"electrons_per_atom": 1.3, "centre_eV": -5.63, "lower_mark_eV": -8.2, "upper_mark_eV": -1.7}, "Al 3p": {"electrons_per_atom": 0.8, "centre_eV": -6.33, "lower_mark_eV": -8.5, "upper_mark_eV": -0.9}, "O 2p": {"electrons_per_atom": 5.1, "centre_eV": -5.64, "lower_mark_eV": -8.1, "upper_mark_eV": -4.0}}, "shares_within_0.3_eV_of_the_valence_band_top_percent": {"Y 4d": 35, "Al 3p": 26, "O 2p": 23, "the rest": 16}, "shares_within_0.3_eV_of_the_conduction_band_bottom_percent": {"Y 4d": 79, "O 2p": 7, "Al 3p": 3, "the rest": 11}, "shares_of_the_highest_filled_state_percent": {"Y 4d": 36, "Al 3p": 25, "O 2p": 24, "the rest": 15}, "shares_of_the_lowest_empty_state_percent": {"Y 4d": 83, "O 2p": 8, "Al 3p": 1, "the rest": 8}}, "ground_state": {"method": "r²SCAN", "program": "our DFT code", "energy_above_hull_meV_per_atom": 82, "magnetic_order": "none"}, "run_times": {"this_property": ["Our DFT code, r²SCAN single point with density of states (19 atoms, 100 k-points, 968-point k-mesh for the density of states): 75 s on 16 vCPUs (AMD EPYC)."]}}